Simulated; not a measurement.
{"film": "amorphous In–Ga oxide (In:Ga = 1:1)", "defect": "one added H", "method": "Plane-wave PAW DFT in VASP 6.6.1, with the potentials In_d, Ga_d_GW, Zn, O and H, at 450 eV, in a periodic amorphous cell of about 72 metal atoms, made self-consistent at the one k-point (¼, ¼, ¼). Each run begins with a rough one in PBEsol, which in a charged cell gives a BRMIX warning, as it starts from neutral atoms. Every run is a single point at a structure that r²SCAN relaxed in our DFT code, in a cell that a learned potential had quenched. A defect's structure is a minimum from a search about one site. It needn't be the lowest there, nor its charge the stable one. The cell has one defect for about 100 O, and a uniform background cancels any charge. Its O are matched to the perfect film's by the least movement, which also names any vacant site, and a distance from the defect is from the nearest of that site and its H. r²SCAN and LAK are meta-GGAs, and HSE06 is a screened hybrid. A quadrupole coupling, as NMR sees it, is C_Q = eQV_zz/h, where V_zz is the largest principal value in size of the electric field gradient at the nucleus, with the atoms at rest and no spin. η is that tensor's asymmetry, from 0 to 1, and near 1 the sign of C_Q means little. Q is 2.85783 for ²H, −25.58 for ¹⁷O, 772 for ¹¹⁵In, 107 for ⁷¹Ga and 122 for ⁶⁷Zn, in mb (Pyykkö, Mol. Phys. 116, 1328, 2018), the last good to 8%. The cores are frozen, so their polarisation is left out. The atoms described are any H, any hydroxyl's O, the nearest metal to any H on metal and, where electrons are trapped, the nearby metal or pair of metals whose spheres gain most s electrons in r²SCAN. Beside an H, those must also match the metals that hold the electrons in our DFT code. If that leaves no O or no metal, the most changed one is added, which is that within 4 Å whose 1s level the defect moves most, up or down. In, Ga and Zn count as bonded to O within 2.65, 2.35 and 2.5 Å, and to H within 2.45, 2.2 and 2.25, and H to O within 1.3.", "film's_making": "The film is modelled by 8 cubic, periodic and stoichiometric cells of 180 atoms, with no surface and no hydrogen of their own. A learned potential cooled each from a melt, at 10 K/ps from 1,900 to 700 K, at no pressure. r²SCAN relaxed the cells to zero pressure, though a cube keeps a shear stress of about 1 GPa, and aged them: it put a vacancy (neutral, and +2) or a proton at each O, or a hydride beside each metal atom, relaxed, undid that and relaxed again, and kept any form that was over 0.04 eV lower with no O–O or metal–metal bond. A wider search can still find lower ones. A sputtered or ALD film isn't made so, and its structure may differ.", "known_errors": "Against PySCF's r²SCAN with all electrons in 11 small molecules, the gradients at In, Ga and Zn were on average 10 to 12% too small with the usual potentials, and 2 to 4% with semicore ones, which free the next s and p shells. With either they were about 4% too small at O, and 3% too large at H. In four cells of amorphous InGaZnO₄, semicore potentials raised In's by 10%, Ga's by 9% and Zn's by 4%. No value here is corrected for that. In five defects' cells with the usual potentials, a cutoff of 600 eV or four k-points moved an element's in r²SCAN by under 1% on average. No larger cell was tried, and no second code has repeated a film.", "lab_check": "Against seven measured couplings of Zn, Ga and O in crystalline oxides and hydroxides, r²SCAN's median miss was 20%, which misses our bar of 15%, LAK's 20% and HSE06's 18%. r²SCAN's were 20 to 26% too small at three Ga, 43% at the one Zn, and up to 17% too large at three O. With semicore potentials, which we tried afterwards, its median miss was 18%. We found none at In or H, or in a film.", "series": "Quadrupole couplings: added H atoms in amorphous In–Ga oxide (In:Ga = 1:1)", "cell": {"name": "cell 6, site 79", "atoms_with_no_defect": "In36 Ga36 O108", "side_Å": 13.23, "film's_density_g/cm³": 6.02}, "charge": "−1", "hydrogen_is": "H on metal", "atoms_within_4_Å_of_the_defect_or_described_below,_by_their_numbers_in_this_cell,_xyz_in_Å": "H 180: 0.00 0.00 0.00; In 34: -0.47 -0.50 1.66; In 8: 1.09 0.31 -1.67; O 118: 1.33 -1.74 -1.44; O 133: -2.25 0.59 1.44; O 171: 1.05 0.43 2.68; O 79: -0.55 -0.49 -2.85; O 130: 0.38 2.30 -1.82; O 151: -1.75 -2.33 -0.54; O 74: 2.84 0.78 -0.59; Ga 62: -0.31 -2.58 -1.61; O 119: -0.91 -2.57 1.99; O 174: 2.78 -1.57 1.16; Ga 46: -3.47 0.27 -0.01; O 85: -0.19 3.35 1.12; Ga 59: 0.50 3.64 -0.56; O 169: -3.27 -0.29 -1.79; In 0: -2.21 2.79 1.27; In 4: 2.39 -3.12 -0.12; Ga 63: 3.94 -0.20 0.56", "about_this_form": ["This form came from a search for H on metal, which usually isn't the lowest at this charge: in r²SCAN a hydroxyl beside a metal–metal bond is often lower."], "nuclei": [{"nucleus": "²H of atom 180", "is": "an H on metal", "neighbours_(and_how_many_O_each_metal_has)": "In at 1.80 Å (4 O), In at 2.02 Å (5 O); nearest O at 2.62 and 2.74 Å", "C_Q_MHz": {"r²SCAN": 0.076, "LAK": 0.079, "HSE06": 0.078}, "η": {"r²SCAN": 0.03, "LAK": 0.03, "HSE06": 0.03}}, {"nucleus": "¹⁷O of atom 79", "is": "the most changed O within 4 Å", "neighbours_(and_how_many_O_each_metal_has)": "In at 2.06 Å (5 O), In at 2.10 Å (5 O), In at 2.17 Å (5 O)", "from_the_defect_Å": 2.94, "in_the_perfect_film": "Ga at 2.02 Å (5 O), In at 2.09 Å (5 O), In at 2.17 Å (5 O), In at 2.33 Å (5 O)", "moved_from_there_Å": 0.25, "in_the_perfect_film_in_r²SCAN": {"C_Q_MHz": 2.06, "η": 0.46}, "C_Q_MHz": {"r²SCAN": 3.77, "LAK": 3.53, "HSE06": 3.98}, "η": {"r²SCAN": 0.62, "LAK": 0.65, "HSE06": 0.62}}, {"nucleus": "¹¹⁵In of atom 34", "is": "the nearest metal to an H on metal", "neighbours": "O at 2.05, 2.10, 2.14 and 2.35 Å; H at 1.80 Å; nearest metal Ga at 3.15 Å", "from_the_defect_Å": 1.8, "in_the_perfect_film": "O at 2.05, 2.06, 2.11, 2.14 and 2.38 Å; nearest metal Ga at 3.15 Å", "moved_from_there_Å": 0.17, "in_the_perfect_film_in_r²SCAN": {"C_Q_MHz": -86, "η": 0.75}, "C_Q_MHz": {"r²SCAN": 183, "LAK": 180, "HSE06": 191}, "η": {"r²SCAN": 0.45, "LAK": 0.43, "HSE06": 0.43}}], "other_atoms_within_4_Å": {"columns": "the atom (and its neighbours), its distance from the defect in Å, C_Q in MHz in the perfect film in r²SCAN, the same here in r²SCAN, LAK and HSE06, and η here in r²SCAN", "rows": ["In 8 (5 O and 1 H, was 5 O) 2.02 232 222 220 236 0.78", "O 118 (In2Ga) 2.62 4.35 4.48 4.16 4.68 0.28", "O 133 (In3Ga, was In2Ga) 2.74 3.29 2.47 2.28 2.61 0.65", "O 171 (In2Ga) 2.91 4.49 4.42 4.06 4.63 0.70", "O 130 (In2Ga) 2.96 4.56 4.71 4.36 4.92 0.70", "O 151 (In2Ga) 2.96 -2.17 2.86 -2.68 3.01 0.92", "O 74 (InGa2) 3.01 5.54 5.42 4.98 5.67 0.30", "Ga 62 (4 O, was 5 O) 3.06 -13.2 -21.0 -21.0 -21.9 0.63", "O 119 (In3Ga) 3.38 1.44 1.96 1.87 2.01 0.61", "O 174 (In2Ga) 3.39 5.96 5.46 4.97 5.72 0.33", "Ga 46 (4 O) 3.48 16.6 22.2 22.2 23.0 0.58", "O 85 (In2Ga) 3.53 6.01 6.18 5.72 6.45 0.19", "Ga 59 (4 O) 3.72 -13.4 -14.6 -14.7 -15.1 0.73", "O 169 (In2Ga, was In2Ga2) 3.74 4.51 4.67 4.42 4.86 0.66", "In 0 (5 O) 3.78 -114 -133 -132 -141 0.52", "In 4 (5 O, was 4 O) 3.93 329 -229 -225 -242 0.86", "Ga 63 (4 O) 3.99 -14.5 10.4 10.5 10.5 0.92"]}, "run_times": ["r²SCAN ground state, with core levels and field gradients, in VASP, 2 runs (180 to 181 atoms): 664 to 715 s each on 16 vCPUs (AMD EPYC).", "LAK ground state, with core levels and field gradients, in VASP (181 atoms): 899 s on 16 vCPUs (AMD EPYC).", "HSE06 ground state, with core levels and field gradients, in VASP (181 atoms): 2,857 s on 16 vCPUs (Intel Xeon)."]}